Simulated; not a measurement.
{"formula": "AmCl5", "space_group": "P-1", "property": "relaxed structure and formation energy", "method": {"name": "r²SCAN+rVV10", "program": "dft", "known_error": "On compounds of Pa to Cm in our tests, with or without rVV10, it missed over 50 measured formation enthalpies by 0.07 to 0.08 eV per atom and 147 volumes by 2.2% on average."}, "notes": ["DFT took every step of the relaxation. No distortion of lower symmetry was looked for, except any that an order of spins or orbitals brings, so the crystal may be unstable against one.", "The values with spin–orbit coupling rest on a further run, with no atom moved and the spins started along c. All the others leave it out. With Pa to Cm we haven't tested the coupling's effect on the formation energy against measurement, and it can differ much between functionals and between programs.", "The hull is built from a list of measured and predicted phases of these elements, in the same method. Most of those were relaxed by a learned potential and then loosely by DFT, which in a few left the potential's cell as it was.", "In our tests the cohesive energies of Th to Cm missed by up to 1 eV per atom.", "The density takes Am's mass number as 243.", "A label such as Cl1 counts that element's sites, in the structure's order.", "Nearly all the compounds of Am from which the hull is built are copies of like elements' compounds, so a missing competing phase is likelier than usual.", "A partly filled 5f shell has several states in r²SCAN, and a calculation can end in one that is up to 0.1 eV per atom above the lowest, with another gap and another ranking of the magnetic orders. In our tests against measurement, r²SCAN bound trivalent americium too weakly, by about 0.8 eV for each Am atom, and tetravalent by 0.4. So it can make americium divalent where it really isn't.", "The moments on americium are the spins alone, without the orbital moment, which opposes the spin and is usually as large or larger. The real moments on americium, and their order, may be quite different, or they may vanish.", "Americium has no stable isotope, so this crystal is radioactive.", "Its two gaps alone don't show whether spin–orbit coupling has inverted the bands.", "With spin–orbit coupling a gap in r²SCAN+rVV10 is usually too narrow, unless the bands are inverted, so it needn't be nearer the real one than the gap without.", "r²SCAN+rVV10 can choose the wrong magnetic order, or give one to a crystal that really has none."], "caution": "Some of these results are doubtful; see the notes after them.", "values": {"formation_energy_eV_per_atom": -1.6, "energy_above_hull_meV_per_atom": 70, "cohesive_energy_eV_per_atom": 3.13, "band_gap_eV": 0.31, "gap_is_direct": false, "least_direct_gap_eV": 0.73, "density_g_per_cm3": 4.36, "volume_Å3_per_atom": 26.71, "magnetic_order": "ferromagnetic", "kind_of_order_is_decided_in_this_method": false, "net_moment_μB_per_formula_unit": 6.0, "formation_energy_with_spin_orbit_eV_per_atom": -1.613, "band_gap_with_spin_orbit_eV": 0.16, "dimensions_of_bonding": 3, "is_polar": false, "nearest_neighbours_Å": {"Cl–Cl": 2.04, "Am–Cl": 2.73}, "neighbours": {"Am": "8 Cl (6 at 2.73 to 2.80 and 2 at 3.29 Å)", "Cl1": "2 Am at 2.73 Å (180° apart)", "Cl2": "1 Cl at 2.04 Å and 1 Am at 3.29 Å", "Cl3": "2 Am at 2.75 and 2.80 Å (105° apart)"}, "lowest_mixture_of_other_formulas": [{"formula": "AmCl3", "space_group": "P6_3/m", "share_of_atoms": 0.667, "formation_energy_eV_per_atom": -2.402}, {"formula": "Cl2", "space_group": "Cmce", "share_of_atoms": 0.333, "formation_energy_eV_per_atom": -0.207, "structure_is_from": "the Materials Project"}], "energy_above_that_mixture_meV_per_atom": 70}, "structure": {"cell": {"a": 4.405, "b": 5.453, "c": 6.872, "alpha": 103.03, "beta": 87.44, "gamma": 94.54}, "sites": [["Am", "1a", 0, 0, 0], ["Cl", "1c", 0, 0.5, 0], ["Cl", "2i", 0.1384, 0.3569, 0.4449], ["Cl", "2i", 0.5127, 1.0338, 0.7622]], "relaxed_in": "r²SCAN+rVV10", "before_relaxation": {"source": "a guess, made by putting other elements into another crystal's structure, with its cell estimated from like compounds, by learned potentials and a fit to DFT's volumes", "space_group": "P-1", "cell": {"a": 4.092, "b": 5.39, "c": 9.579, "alpha": 93.29, "beta": 100.2, "gamma": 90.43}, "sites": [["Am", "1a", 0, 0, 0], ["Cl", "1c", 0, 0.5, 0], ["Cl", "2i", 0.0975, 0.3703, 0.5652], ["Cl", "2i", 0.4141, 0.9827, 0.813]]}}, "notes_on_the_results": {"notes": ["The crystal's relaxation moved far from the starting structure.", "Through its 8 Cl, Am shares edges with 2 Am, and corners with 2 Am.", "The crystal's strongest bonds, judged by their lengths, formed layers before its relaxation, and now form a three-dimensional network. A bond that joins them, Am–Cl, has shortened from 4.80 to 3.29 Å.", "The formation energy is relative to double hcp Am (antiferromagnetic in r²SCAN+rVV10, unlike the real metal) and Cl₂ molecules.", "Another structure of this formula, one built by analogy with a form of SmCl₅, in space group P-1 too, lies 4 meV per atom above the crystal, which counts as a tie, and its volume is about 10% larger.", "The magnetic order is undecided, since the lowest states are too close to rank with confidence.", "The gap depends on the order: in r²SCAN+rVV10 and on the same k-points, another state, with opposed spins and no net moment, has a gap that is 0.08 eV wider.", "The band gap is indirect, from Γ to the zone-boundary point k = (0.5, −0.5, 0.5). Both edges of the gap belong to the majority spin. The least direct gap within one spin lies at a point near k = (0.05, −0.19, 0.47). r²SCAN puts the filled 5f levels of americium too high and the empty ones too low, so the real gap may be much wider than r²SCAN's, as it was by 1.5 to 2 eV in our tests of three dioxides. Here k is in the reciprocal axes of the conventional cell."]}, "run_times": {"relaxation_and_ground_state": ["r²SCAN+rVV10 single point (6 atoms, 48 k-points, spin-polarised): 2.0 min on 4 vCPUs (Intel Xeon).", "r²SCAN+rVV10 single point, 21 runs (spin-polarised): from 11 s to 64 s (both of those: 12 atoms, 72 k-points, light settings) on 16 vCPUs, summing to 7.0 min.", "r²SCAN+rVV10 relaxation, unconverged (6 atoms, 96 k-points, spin-polarised, 30 steps): 6.5 min on 16 vCPUs (AMD EPYC).", "r²SCAN+rVV10 relaxation, 4 runs (spin-polarised): from 50 s (12 atoms, 140 k-points, 2 steps) to 7.3 min (6 atoms, 270 k-points, 15 steps) on 16 vCPUs, summing to 13 min.", "r²SCAN+rVV10 single point with band energies, 4 runs (6 atoms, spin-polarised): from 13 s (90 k-points, bands at 19 k-points) to 31 s (280 k-points, bands at 29 k-points) on 16 vCPUs (AMD EPYC), summing to 1.7 min.", "r²SCAN+rVV10+SOC single point with band energies, 2 runs (6 atoms, 90 k-points): 61 s (bands at 19 k-points) and 99 s (with a search for the band edges over many further k-points) on 16 vCPUs (AMD EPYC).", "Together these used 8.3 vCPU-hours."]}}